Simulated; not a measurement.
{"formula": "Ag2HgSiO4", "space_group": "Fmm2", "property": "orbital make-up of the electronic states", "method": {"name": "r²SCAN, with Löwdin's projections of the states", "program": "our DFT code", "known_error": "In our tests on 61 crystals, our DFT code and VASP agreed within 0.05 eV on a centre and 1 point on a share nine times in ten, but another choice of orbitals often changes a share by 10 to 60% of itself, and typically moves a centre by 0.1 eV, or by 0.3 for an early metal's d and 0.7 for a metal's p."}, "notes": ["Our DFT code projects the states on free atoms' orbitals, made orthogonal by Löwdin's method, and our own script averages over energy, so counts and shares are approximate.", "A shell's centre is the mean energy of the middle 80% of its filled states, over all its element's atoms, and its marks are the means around their 10% and 90% points. Its count includes its share of the bonds, so a formally empty shell has one too.", "What a shell has below the lowest energy that is counted, as in the 2s bands of N, O and F, is left out, so its count can be short.", "Energies are from the valence-band top, and states are counted down to −12 eV, or −17 for Hg 5d. A shell may have gaps between its marks, so its centre is a mean and needn't be a level. Weight in a distant band can pull a mark far out, and the centre too.", "The shares of the highest filled and the lowest empty state are means over any states that are degenerate with them. Those within 0.3 eV can differ, since a flatter band nearby can outweigh that state.", "These states are calculated without spin–orbit coupling, which would split Hg 5d.", "The remaining notes are on the crystal's structure and ground state.", "r²SCAN puts Cu's and Ag's filled d levels too high, so such a compound's gap is typically 0.8 to 1.5 eV too narrow, and can close."], "caution": "Some of these results are doubtful; see the notes after them.", "values": {"filled_shells": {"Ag 4d": {"electrons_per_atom": 9.9, "centre_eV": -1.92, "lower_mark_eV": -3.7, "upper_mark_eV": -0.7}, "Hg 5d": {"electrons_per_atom": 9.8, "centre_eV": -5.96, "lower_mark_eV": -7.1, "upper_mark_eV": -3.4}, "Si 3p": {"electrons_per_atom": 0.9, "centre_eV": -4.88, "lower_mark_eV": -6.8, "upper_mark_eV": -1.8}, "O 2p": {"electrons_per_atom": 5.2, "centre_eV": -3.55, "lower_mark_eV": -6.7, "upper_mark_eV": -0.7}}, "shares_within_0.3_eV_of_the_valence_band_top_percent": {"O 2p": 52, "Ag 4d": 43, "Hg 5d": 3, "the rest": 2}, "shares_within_0.3_eV_of_the_conduction_band_bottom_percent": {"O 2p": 15, "Ag 4d": 6, "Hg 5d": 5, "Si 3p": 1, "the rest": 73}, "shares_of_the_highest_filled_state_percent": {"O 2p": 57, "Ag 4d": 40, "Hg 5d": 2, "the rest": 1}, "shares_of_the_lowest_empty_state_percent": {"O 2p": 9, "Hg 5d": 6, "Ag 4d": 5, "Si 3p": 1, "the rest": 79}}, "structure": {"cell": {"a": 6.554, "b": 6.69, "c": 10.486}, "sites": [["Ag", "8b", 0.25, 0.25, 0], ["Hg", "4a", 0, 0, 0.2172], ["Si", "4a", 0, 0, 0.7628], ["O", "8c", 0, 0.1924, 0.6644], ["O", "8d", 0.2049, 0, 0.8502]], "relaxed_in": "r²SCAN", "starting_structure": "a calculated one from the Alexandria database"}, "ground_state": {"method": "r²SCAN", "program": "our DFT code", "energy_above_hull_meV_per_atom": 81, "magnetic_order": "none"}, "notes_on_the_results": {"notes": ["The rest of the states lies in shells that aren't named, such as most elements' outer s, or in no orbital, as between the atoms. At the conduction-band bottom it is so large that the named shells are a poor description. Most metals' empty p shells aren't projected on, so their neighbours' counts and shares take in part of that weight."]}, "run_times": {"this_property": ["Our DFT code, r²SCAN single point with density of states (8 atoms, 8×8×8 k-mesh, 13×13×13 k-mesh for the density of states): 20 s on 16 vCPUs (AMD EPYC)."]}}